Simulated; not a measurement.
{"formula": "Ca10V6O25", "space_group": "P-3", "property": "band gap", "method": {"name": "HSE06, without phonons or spin–orbit coupling, but for the values that name the coupling", "program": "dft", "known_error": "In our tests on 25 oxides of early transition metals to which it gave 2 to 4 eV, HSE06 missed the measured gap, mostly an edge of absorption, by 0.4 eV on average, and was usually too wide."}, "caution": "The crystal's structure or ground state is in some doubt; see the notes after the results.", "structure": {"cell": {"a": 9.799, "c": 6.771}, "sites": [["Ca", "2d", "1/3", "2/3", 0.0164], ["Ca", "2d", "1/3", "2/3", 0.5208], ["Ca", "6g", 0.0122, 0.2411, 0.2288], ["V", "6g", 0.0273, 0.6255, 0.2596], ["O", "1a", 0, 0, 0], ["O", "6g", 0.0681, 0.7638, 0.4368], ["O", "6g", 0.1035, 0.7362, 0.052], ["O", "6g", 0.1297, 0.5256, 0.289], ["O", "6g", 0.1691, 0.4966, 0.7612]], "relaxed_in": "r²SCAN", "starting_structure": "a calculated one from the Materials Project"}, "values": {"band_gap_eV": 4.0, "gap_type": "indirect, but nearly direct", "valence_top_at": "Γ", "conduction_bottom_at": "A", "least_direct_gap_eV": 4.01, "least_direct_gap_at": "A", "band_gap_with_spin_orbit_eV": 3.99}, "ground_state": {"method": "r²SCAN", "program": "dft", "energy_above_hull_meV_per_atom": 24, "band_gap_eV": 2.83, "magnetic_order": "none"}, "notes_on_the_results": {"notes": ["The gap with spin–orbit coupling is HSE06's, less the 0.01 eV that the coupling takes from the gap in r²SCAN on this structure.", "The remaining notes are on the crystal's structure and ground state.", "The crystal lies 24 meV per atom above another structure of this formula, one from the Materials Project in space group P-6."]}, "run_times": {"this_property": ["HSE06 single point (41 atoms, 24 k-points): 26 s on 32 vCPUs (AMD EPYC).", "r²SCAN+SOC single point with band energies (41 atoms, 24 k-points, with a search for the band edges over many further k-points): 53 s on 16 vCPUs (AMD EPYC).", "Together these used 28 vCPU-minutes.", "Of these, the runs added for a study of the band edges with spin–orbit coupling (methods run: r²SCAN+SOC) used 14 vCPU-minutes.", "A calculation may also rest on runs that weren't added for it."]}}